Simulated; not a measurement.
{"formula": "ErCrTeO6", "space_group": "P-31c", "property": "electronic permittivity and Born charges", "method": {"name": "HSE06 perturbation theory, with the ions held, on the structure from r²SCAN+U (U = 1 eV on Cr), in its magnetic order and averaged over that order's domains", "program": "our DFT code", "known_error": "In our tests of HSE06 on 15 magnetic insulators, beside four in which it gave no value or didn't finish, the electronic permittivity was typically 6% from the measured one, and no crystal's mean error was much over 10%, except in two compounds of Eu, whose values were 20 and 51% too high, but no tested crystal had 4f in the core."}, "notes": ["The indices and the reflectance, at normal incidence, hold well below the gap and above the vibrations, and the polarisability is by Clausius and Mossotti's relation. A single permittivity is a mean over directions, and the single index and the reflectance follow from the mean electronic permittivity. The principal indices are listed lowest first, and the birefringence is their spread.", "Tensors have x along a and y in the plane of a and b, and a Born tensor is that of the atom at its site's listed position, with a row for each direction of the field.", "The structure's stability wasn't tested in HSE06.", "The values leave out spin–orbit coupling.", "The remaining notes are on the crystal's structure and ground state.", "Er is calculated as trivalent, with its 4f electrons held in the core, so their moment and levels are left out. Its PAW file is pslibrary's, regenerated with an added f projector that was set by agreement with VASP.", "In our tests on oxides, the gap in r²SCAN with a U missed measured ones by 0.5 eV on average, and was about as often too wide as too narrow.", "The ground state's values with spin–orbit coupling are our DFT code's without it, plus the changes that VASP finds in r²SCAN+U, since our DFT code can't add it with our PAW files that hold 4f electrons in the core.", "r²SCAN+U can choose the wrong magnetic order, or give one to a crystal that really has none."], "caution": "Some of these results are doubtful; see the notes after them.", "values": {"electronic_permittivity": 3.82, "refractive_index": 1.95, "principal_refractive_indices": [1.847, 2.005, 2.005], "birefringence": 0.158, "reflectance_below_the_gap": 0.104, "electronic_polarisability_Å3_per_formula_unit": 12.5, "electronic_permittivity_tensor": [[4.02, 0, 0], [0, 4.02, 0], [0, 0, 3.41]], "born_charges_e": [{"site": "Er", "mean": 4.27, "tensor": [[4.0, -0.16, 0], [0.16, 4.0, 0], [0, 0, 4.8]]}, {"site": "Cr", "mean": 2.97, "tensor": [[3.46, 0, 0], [0, 3.46, 0], [0, 0, 2.01]]}, {"site": "Te", "mean": 5.08, "tensor": [[5.62, 0, 0], [0, 5.62, 0], [0, 0, 4.0]]}, {"site": "O", "mean": -2.05, "tensor": [[-2.3, -0.2, 0.39], [-0.13, -2.05, -0.6], [0.36, -0.7, -1.8]]}]}, "structure": {"cell": {"a": 5.108, "c": 9.597}, "sites": [["Er", "2b", 0, 0, 0], ["Cr", "2c", "1/3", "2/3", 0.25], ["Te", "2d", "2/3", "1/3", 0.25], ["O", "12i", 0.009, 0.3633, 0.639]], "relaxed_in": "r²SCAN+U (U = 1 eV on Cr)", "starting_structure": "a calculated one from the Materials Project"}, "ground_state": {"method": "r²SCAN+U", "program": "our DFT code", "energy_above_hull_meV_per_atom": 0, "magnetic_order_without_4f_moments": "antiferromagnetic"}, "notes_on_the_results": {"notes": ["The field's k-mesh was a little too coarse. So HSE06's response is corrected by half of the change that PBEsol+U shows from that mesh to a converged one, since HSE06's electronic permittivity changed by about that share in our tests. Uncorrected, the mean electronic permittivity is 3.77.", "The remaining notes are on the crystal's structure and ground state.", "Learned potentials relaxed some other structures of this formula and put them higher, and DFT didn't calculate them, so one may still be lower."]}, "run_times": {"this_property": ["Our DFT code, HSE06 single point (36 atoms, 6 k-points, spin-polarised): 3.5 min on 16 vCPUs (AMD EPYC).", "Our DFT code, HSE06 DFPT permittivity and Born charges with their ground state (36 atoms, 6 k-points, spin-polarised): 25 min on 32 vCPUs (AMD EPYC).", "Our DFT code, PBEsol+U single point (36 atoms, 24 k-points, spin-polarised): 61 s on 4 vCPUs (AMD EPYC).", "Our DFT code, PBEsol+U single point (36 atoms, 90 k-points, spin-polarised): 45 s on 16 vCPUs (AMD EPYC).", "Our DFT code, PBEsol+U single point with band energies, 2 runs (36 atoms, 90 k-points, spin-polarised): 31 s (bands at 10 k-points) and 69 s (bands at 47 k-points) on 16 vCPUs (AMD EPYC).", "Our DFT code, PBEsol+U DFPT permittivity and Born charges with their ground state, 2 runs (36 atoms, spin-polarised): 1.9 min (6 k-points) and 11 min (45 k-points, 96-point k-mesh for the field's response in a reduced basis) on 16 vCPUs (AMD EPYC).", "Together these used 18 vCPU-hours."]}}